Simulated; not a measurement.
{"formula": "Pa8HfS17", "space_group": "C2/m", "property": "magnetic ground state among collinear orders", "method": {"name": "r²SCAN", "program": "dft", "known_error": "On compounds of Ce, Yb and the actinides in our tests, it told rightly whether a magnet has a net moment or is an antiferromagnet in 29 of 41, and gave moments to 30 of 43 that have no magnetic order. Its competing phases and elements may have used any of our builds. Put on one zero, their energies agreed within 0.13 meV per atom in nine of ten, but about one magnetic run in fifty ended in another state."}, "notes": ["The moments are spins alone, and a site's is that within a sphere whose radius is about 0.4 of its atom's shortest bond.", "A label such as Pa1 counts that element's sites, in the structure's order.", "The values with spin–orbit coupling rest on a further run, with no atom moved and the spins started along c. All the others leave it out.", "The polarisation is averaged over about 0.1 eV.", "Few compounds of Pa have been made, so a missing competing phase is likelier than usual.", "A partly filled 5f shell has several states in r²SCAN, and a calculation can end in one that is up to 0.1 eV per atom above the lowest, with another gap and another ranking of the magnetic orders.", "The moments on protactinium are the spins alone, without the orbital moment, which opposes the spin and is usually as large or larger. The real moments on protactinium, and their order, may be quite different, or they may vanish.", "r²SCAN can give a metal moments that are too large, or that the real one lacks, and can choose the wrong order."], "caution": "Some of these results are doubtful; see the notes after them.", "structure": {"cell": {"a": 13.381, "b": 8.571, "c": 10.563, "beta": 101.37}, "sites": [["Pa", "4i", 0.2035, 0, 0.4618], ["Pa", "4i", 0.3204, 0, 0.9846], ["Pa", "8j", 0.0596, 0.2447, 0.6989], ["Hf", "2a", 0, 0, 0], ["S", "2c", 0, 0, 0.5], ["S", "4i", 0.0611, 0, 0.2341], ["S", "4i", 0.2117, 0, 0.7247], ["S", "4i", 0.3028, 0, 0.2479], ["S", "4i", 0.4803, 0, 0.8334], ["S", "8j", 0.1272, 0.3048, 0.4652], ["S", "8j", 0.1345, 0.1925, 0.9691]], "relaxed_in": "r²SCAN", "starting_structure": "a guess, made by putting other elements into another crystal's structure, and relaxing or resizing it with learned potentials"}, "values": {"magnetic_order": "ferromagnetic", "kind_of_order_is_decided_in_this_method": true, "net_moment_μB_per_formula_unit": 10.0, "magnetisation_T": 0.2, "site_moments_μB": {"Pa1": 0.9, "Pa2": 0.97, "Pa3": 1.04, "Hf": 0.11, "S1": -0.03, "S5": -0.04}, "spin_polarisation_at_fermi_level_percent": 100, "whole_band_gap_of_the_insulating_spin_eV": 1.85, "with_spin_orbit": {"sizes_of_spin_moments_μB": {"Pa": {"from": 0.79, "to": 0.92}}, "net_spin_moment_μB_per_formula_unit": 9.11}, "without_it_on_the_same_k_points": {"sizes_of_spin_moments_μB": {"Pa": {"from": 0.9, "to": 1.04}}, "net_spin_moment_μB_per_formula_unit": 10.0}, "list_of_orders": [{"order": "parallel spins", "energy_meV_per_magnetic_atom": 0}, {"order": "spins opposed in none of the Pa1–Pa3 pairs at 4.03 Å, none of the Pa2–Pa3 pairs at 4.05 Å, none of the Pa1–Pa3 pairs at 4.45 Å, all of the Pa2–Pa3 pairs at 4.64 Å, all at 5.29 Å, none of the Pa1–Pa3 pairs at 5.39 Å and all of the Pa1–Pa2 pairs at 5.43 Å", "energy_meV_per_magnetic_atom": 8.4}, {"order": "spins opposed in none of the Pa1–Pa3 pairs at 4.03 Å, none of the Pa2–Pa3 pairs at 4.05 Å, all of the Pa1–Pa3 pairs at 4.45 Å, none of the Pa2–Pa3 pairs at 4.64 Å, all at 5.29 Å, all of the Pa1–Pa3 pairs at 5.39 Å and none of the Pa1–Pa2 pairs at 5.43 Å", "energy_meV_per_magnetic_atom": 16.8}, {"order": "spins opposed in all of the Pa1–Pa3 pairs at 4.03 Å, all of the Pa2–Pa3 pairs at 4.05 Å, none of the Pa1–Pa3 pairs at 4.45 Å, none of the Pa2–Pa3 pairs at 4.64 Å, none at 5.29 Å, all of the Pa1–Pa3 pairs at 5.39 Å and all of the Pa1–Pa2 pairs at 5.43 Å", "energy_meV_per_magnetic_atom": 53}]}, "ground_state": {"method": "r²SCAN", "program": "dft", "energy_above_hull_meV_per_atom": 0}, "notes_on_the_results": {"notes": ["By their coarse meshes of k-points, the list's energies can be several meV off.", "The pairs that S bridges at over 140° are Pa–S–Pa at 5.39 to 5.93 Å (149 to 180°).", "This is the lowest state found from 37 collinear starts. The list's distances and energies, per Pa, are from rougher runs with fewer k-points, on the structure relaxed from parallel spins. With the two compared states relaxed and with the full k-points, the best other state lies 6.7 meV per Pa higher. The list leaves out further states, from +21 up.", "It is a half-metal, with its gap in the minority spin. r²SCAN puts the filled 5f levels of protactinium too high and the empty ones too low, which can close a gap, and then makes its magnetic order and spin polarisation unreliable.", "Spin–orbit coupling takes the ground state's density of states at the Fermi level from 0.54 to 0.73 per eV per atom. So large a change may come from a sharp peak, and is then unreliable."]}}